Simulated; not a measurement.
{"series": "Ni on Ga's site in GaN, at each charge, as a scatterer of heat", "what_changes": "the charge", "about": "These values are gathered from the members' own records, and the series may have further members that aren't given here. A pair of members is compared in the methods that have both. The methods disagree on it if two put it in opposite orders, each by more than any stated margin, and it's otherwise too close to tell if one is within that margin. Signs are counted likewise. A percentage is null where the mean size is within the margin. Agreement between methods doesn't show that they're right.", "quantities": [{"quantity": "the thermal resistivity that 1e20 defects per cm³ add at 300 K, in m K/kW", "methods_and_checks": ["Each value is from VASP's force constants in that method, our T-matrix for one defect, and phono3py's Boltzmann equation, with our own sum over the three lowest branches. HSE06 and PBEsol take part of their force constants from r²SCAN, so the three aren't independent. Scattering by free carriers is left out, and for dopants that give them the measured added resistivity is typically four times r²SCAN's. For other impurities r²SCAN's is typically off by a factor of 1.6, either way. Both missed our pass mark of 1.5. Defects nearly always lower the conductivity, so the tally of signs says little here."], "members": [{"member": "a charge of 0", "r²SCAN": 0.423, "HSE06": 0.306, "PBEsol": 0.688}, {"member": "a charge of −1", "r²SCAN": 3.54, "HSE06": 3.63}], "agreement": {"all methods": {"on_each_member's_sign": {"agree": 2, "disagree": 0}, "on_each_pair's_order": {"agree": 1, "disagree": 0}}, "HSE06 against r²SCAN": {"on_each_member's_sign": {"agree": 2, "disagree": 0}, "on_each_pair's_order": {"agree": 1, "disagree": 0}, "mean_difference": -0.0135, "mean_absolute_difference_as_percent_of_the_mean_size": 5.2, "mean_absolute_difference_in_changes_between_members_as_percent_of_their_mean_size": 6.6}}}, {"quantity": "the fall in the conductivity, as a mean over directions, at 300 K with 1e20 defects per cm³, in per cent", "methods_and_checks": ["Each value is from VASP's force constants in that method, our T-matrix for one defect, and phono3py's Boltzmann equation, with our own sum over the three lowest branches. HSE06 and PBEsol take part of their force constants from r²SCAN, so the three aren't independent. Scattering by free carriers is left out, and for dopants that give them the measured added resistivity is typically four times r²SCAN's. For other impurities r²SCAN's is typically off by a factor of 1.6, either way. Both missed our pass mark of 1.5. Defects nearly always lower the conductivity, so the tally of signs says little here."], "members": [{"member": "a charge of 0", "r²SCAN": 9.1, "HSE06": 6.7, "PBEsol": 13.2}, {"member": "a charge of −1", "r²SCAN": 45.6, "HSE06": 46.0}], "agreement": {"margin": 1.0, "all methods": {"on_each_member's_sign": {"agree": 2, "disagree": 0}, "on_each_pair's_order": {"agree": 1, "disagree": 0}}, "HSE06 against r²SCAN": {"on_each_member's_sign": {"agree": 2, "disagree": 0}, "on_each_pair's_order": {"agree": 1, "disagree": 0}, "mean_difference": -1.0, "mean_absolute_difference_as_percent_of_the_mean_size": 5.1, "mean_absolute_difference_in_changes_between_members_as_percent_of_their_mean_size": 7.7}}}, {"quantity": "the guest's mean stiffness against being moved alone, as a change in per cent from that of the atom that it replaces", "methods_and_checks": ["Each value is from VASP's force constants in that method, our T-matrix for one defect, and phono3py's Boltzmann equation, with our own sum over the three lowest branches. HSE06 and PBEsol take part of their force constants from r²SCAN, so the three aren't independent. Scattering by free carriers is left out, and for dopants that give them the measured added resistivity is typically four times r²SCAN's. For other impurities r²SCAN's is typically off by a factor of 1.6, either way. Both missed our pass mark of 1.5."], "members": [{"member": "a charge of 0", "r²SCAN": -23.0, "HSE06": -18.0, "PBEsol": -28.0}, {"member": "a charge of −1", "r²SCAN": -41.0, "HSE06": -38.0}], "agreement": {"margin": 2.0, "all methods": {"on_each_member's_sign": {"agree": 2, "disagree": 0}, "on_each_pair's_order": {"agree": 1, "disagree": 0}}, "HSE06 against r²SCAN": {"on_each_member's_sign": {"agree": 2, "disagree": 0}, "on_each_pair's_order": {"agree": 1, "disagree": 0}, "mean_difference": 4.0, "mean_absolute_difference_as_percent_of_the_mean_size": 12.5, "mean_absolute_difference_in_changes_between_members_as_percent_of_their_mean_size": 11.1}}}]}